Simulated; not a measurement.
{"formula": "Y5Br8", "space_group": "C2/m", "property": "optical response and colour of a metal", "method": {"name": "r²SCAN+rVV10", "program": "dft", "known_error": "In our tests on 21 metals, its reflectance near 633 nm missed the measured one by 4 percentage points in the median, but by 19 to 28 in copper, TiN and AuAl₂, and in an earlier test by 38 in VN."}, "notes": ["The spectrum is that of independent particles, without local fields or spin–orbit coupling. The free electrons' damping isn't calculated, but taken as 0.1 eV. The transitions between bands are smeared by 0.1 eV, and their lifetimes, which would smooth peaks and dips, are left out.", "A reflectance is a flat surface's at normal incidence, and the colour is that of its mirror reflection in daylight. They and ε are means over polarisations. The film is free-standing and has that mean ε, and the sunlight is AM1.5G. The sphere is far smaller than the wavelength, and a value for a range is a mean over photon energy.", "The lowest plasmon is taken as the first energy at which ε₁ rises through zero with an ε₂ under 2, or under 5 if that zero is sharp. The strongest peak of energy loss can lie far higher."], "caution": "Some of these results are doubtful; see the notes after them.", "structure": {"cell": {"a": 20.41, "b": 3.901, "c": 14.767, "beta": 136.01}, "sites": [["Y", "2a", 0, 0, 0], ["Y", "4i", 0.125, 0, 0.6338], ["Y", "4i", 0.4871, 0, 0.6518], ["Br", "4i", 0.0353, 0, 0.2247], ["Br", "4i", 0.2974, 0, 0.4173], ["Br", "4i", 0.318, 0, 0.1708], ["Br", "4i", 0.3584, 0, 0.8846]], "relaxed_in": "r²SCAN+rVV10", "starting_structure": "a guess, made by putting other elements into another crystal's structure, and relaxing or resizing it with learned potentials"}, "values": {"unscreened_plasma_energy_of_free_electrons_eV": 1.29, "least_unscreened_plasma_energy_over_polarisations_eV": 0.3, "polarisation_of_plasmon_and_onset": "in the direction in which the crystal conducts best", "lowest_plasmon_eV": 0.78, "interband_onset_eV": null, "width_of_clear_window_above_plasmon_eV": 0.34, "reflectance_percent": {"450 nm": 14, "550 nm": 21, "633 nm": 31, "650 nm": 31}, "permittivity_at_633_nm": {"ε1": 3.8, "ε2": 8.0}, "interband_ε2": {"0.5 eV": 4.0, "0.75 eV": 0.51, "1 eV": 1.4, "1.25 eV": 4.0, "1.5 eV": 2.1, "2 eV": 7.7, "3 eV": 1.6, "5 eV": 2.3}, "colour_CIELAB": {"L*": 56, "a*": 7, "b*": 20, "C*": 21}, "sunlight_absorbed_by_an_opaque_piece_percent": 77, "daylight_through_a_10_nm_film_percent": 64, "width_of_hyperbolic_range_eV": 0.23, "absorption_of_a_small_sphere_in_water_um2_per_um3": {"400 to 700 nm": 17, "700 to 1350 nm": 4.3}, "mean_interband_ε2_from_800_to_2500_nm": 2.3}, "ground_state": {"method": "r²SCAN+rVV10", "program": "dft", "energy_above_hull_meV_per_atom": 54, "magnetic_order": "none"}, "notes_on_the_results": {"notes": ["The free electrons' plasma energy is 1.29 eV (2.2 along b, 0.5 at 9° from c and 0.3 nearly perpendicular to the bc plane). The plasmon is given for light polarised in the direction in which the crystal conducts best. With the transitions between bands, the lowest plasmon lies at 0.78 eV, where that polarisation's ε₁ rises through zero and ε₂, with the free electrons' part, is 1.5.", "Up to 8 eV, the mean ε₂ of the transitions between bands has local peaks of 4.7 at 1.3 eV, 8.0 at 1.9 eV and 2.7 at 4.3 eV. For light polarised in the direction in which the crystal conducts best, the ε₂ of the transitions between bands is already over 1 at 0.3 eV, the lowest energy that is looked at, so no onset is given. But it falls under 1 higher up. Counting only energies below 5 eV, it stays there longest from 0.42 eV, and that stretch ends at 1.12 eV. It stays under 1 from the plasmon up to 1.12 eV, which is a clear window of 0.34 eV.", "At 633 nm, by axis, ε is 2.9 + 4.2i perpendicular to the bc plane, 3.9 + 13i along b and 4.8 + 7.2i along c. Depending on the polarisation, the reflectance runs from 21 to 42%, a contrast of 21 points.", "Between 0.5 and 5 eV, a small sphere of it in water absorbs with its most prominent peak at 2.18 eV, where its cross-section for each volume is 23 μm² per μm³ and ε is −0.90 + 5.0i for the polarisation that absorbs most. The sphere's plasmon needs ε₁ near −3.5 and a small ε₂.", "From 0.3 eV, the lowest energy that is looked at, to 0.53 eV the crystal is hyperbolic: ε₁ is negative for one polarisation and positive for another, and in both larger in size than ε₂. The loss matters least at 0.52 eV, where ε is −10 + 3.6i along b and 3.4 + 0.58i at 4° from c. Its upper end is set by the positive ε₁, and just beyond it ε is 3.6 + 4.8i nearly perpendicular to the ab plane.", "Its free electrons move almost only along one direction. Such a metal often opens a gap by a Peierls distortion, which needs a larger cell or less symmetry than the relaxation allows.", "The remaining notes are on the crystal's structure and ground state.", "The crystal's relaxation moved far from the starting structure.", "The crystal's strongest bonds, judged by their lengths, formed layers before its relaxation, and now form a three-dimensional network.", "Started from a learned potential's guess instead, DFT relaxes the crystal into another form, with space group C2/m and 30.77 Å³ per atom, which is 5 meV per atom lower, and which the energy above the hull doesn't count."]}, "run_times": {"this_property": ["r²SCAN+rVV10 single point with independent-particle optics (13 atoms, 135 k-points, 191 bands, k·p interpolation between the k-points): 97 s on 16 vCPUs (Intel Xeon)."]}}